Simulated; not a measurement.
{"formula": "Na2Fe(SO4)F3", "space_group": "P2_1/m", "property": "electric field gradients and quadrupole couplings", "method": {"name": "r²SCAN+U (U = 2.5 eV on Fe)", "program": "dft", "known_error": "In our tests on 74 crystals, none a known magnet or with a U, 83 quadrupole couplings lay typically 10% from the measured ones, but small ones can be far off, and in four salts with nearly degenerate d orbitals Fe's Mössbauer splittings were mostly 1.6 to 3 times too large."}, "notes": ["The gradients are for atoms at rest. Vzz is the tensor's principal value of largest size. A coupling is the size of eQVzz/h, for the isotope's tabulated quadrupole moment Q (Stone, IAEA, INDC(NDS)-0833, 2021). A site's number counts its element's sites in the structure's order.", "The gradients are those of the magnetic state, whose order, uneven filling of the orbitals or slight distortion can give a site a gradient or an asymmetry that the structure's symmetry forbids. Where it makes a site's atoms differ, the largest is given. An NQR line leaves out the hyperfine field of that order, which would split it.", "The remaining notes are on the crystal's structure and ground state.", "In our tests on oxides, the gap in r²SCAN with a U missed measured ones by 0.5 eV on average, and was about as often too wide as too narrow.", "r²SCAN+U can choose the wrong magnetic order, or give one to a crystal that really has none."], "caution": "Some of these results are doubtful; see the notes after them.", "values": {"sites": {"Na1": {"Vzz_1e21_V_per_m2": -0.66, "asymmetry": 0.53, "Vzz_axis": "towards a neighbouring F", "isotope": "23Na", "quadrupole_coupling_size_MHz": 1.67, "highest_NQR_line_MHz": 0.872}, "Na2": {"Vzz_1e21_V_per_m2": 0.87, "asymmetry": 0.05, "Vzz_axis": "towards a neighbouring O", "isotope": "23Na", "quadrupole_coupling_size_MHz": 2.19, "highest_NQR_line_MHz": 1.1}, "Fe": {"Vzz_1e21_V_per_m2": 4.49, "asymmetry": 0.88}, "S": {"Vzz_1e21_V_per_m2": -3.28, "asymmetry": 0.97, "isotope": "33S", "quadrupole_coupling_size_MHz": 5.51, "highest_NQR_line_MHz": 3.16}, "O1": {"Vzz_1e21_V_per_m2": 13.6, "asymmetry": 0.01, "isotope": "17O", "quadrupole_coupling_size_MHz": 8.41, "highest_NQR_line_MHz": 2.52}, "O2": {"Vzz_1e21_V_per_m2": 13.3, "asymmetry": 0.12, "isotope": "17O", "quadrupole_coupling_size_MHz": 8.24, "highest_NQR_line_MHz": 2.46}, "O3": {"Vzz_1e21_V_per_m2": 14.3, "asymmetry": 0.19, "isotope": "17O", "quadrupole_coupling_size_MHz": 8.88, "highest_NQR_line_MHz": 2.65}, "F1": {"Vzz_1e21_V_per_m2": 9.6, "asymmetry": 0.39}, "F2": {"Vzz_1e21_V_per_m2": 5.84, "asymmetry": 0.18}}}, "structure": {"cell": {"a": 5.665, "b": 7.385, "c": 6.907, "beta": 110.18}, "sites": [["Na", "2a", 0, 0, 0], ["Na", "2e", 0.0632, 0.25, 0.5921], ["Fe", "2d", 0.5, 0, 0.5], ["S", "2e", 0.5362, 0.25, 0.1191], ["O", "2e", 0.2745, 0.25, 0.9772], ["O", "2e", 0.7225, 0.25, 0.0181], ["O", "4f", 0.4204, 0.5858, 0.7442], ["F", "2e", 0.4556, 0.25, 0.5764], ["F", "4f", 0.147, 0.5063, 0.3496]], "relaxed_in": "r²SCAN+U (U = 2.5 eV on Fe)", "starting_structure": "a calculated one from the Materials Project"}, "ground_state": {"method": "r²SCAN+U", "program": "dft", "energy_above_hull_meV_per_atom": 3, "magnetic_order": "antiferromagnetic"}, "notes_on_the_results": {"notes": ["Where the asymmetry is near 1, Vzz's sign and axis say little."]}, "run_times": {"this_property": ["r²SCAN+U single point with electric field gradients (22 atoms, 144 k-points, spin-polarised): 45 s on 16 vCPUs (AMD EPYC)."]}}